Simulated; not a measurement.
{"molecule": "BMe3(OMe2)", "what": "The cross section and rate for the ionisation of (dimethyl ether)trimethylboron by electrons, with its polarisability, in the gas", "formula": "C5H15BO", "ligands": {"Me": "methyl", "OMe2": "dimethyl ether"}, "about": "Each species is calculated as one molecule in vacuum, in its lowest form found. Molecules are chosen to fill series, and some have never been made.", "series": ["The ions of MMe3(OMe2), in the gas", "The ions of B(OMe2)X3, in the gas", "The ions of BMe3L (L neutral), in the gas"], "method": {"structure": "The lowest form found of the neutral, a singlet, from starts that the learned potential OrbMol-v2 proposed. It was relaxed in ωB97X-D3(BJ), in PySCF.", "cross_section": "The binary-encounter-Bethe (BEB) model of Kim and Rudd (Phys. Rev. A 50, 3954), a formula with no fitted constant, on the binding and kinetic energies of Hartree–Fock orbitals from PySCF 2.15.1. Those are in def2-TZVP. The level with the largest share (99%) of the orbital that ωB97X-D3(BJ)'s ion lacks is moved to ωB97M-V's vertical ionisation energy, as is any that lies above that, and the others keep Hartree–Fock's energies, which are often too deep. The rates depend strongly on those levels, so they're rougher than the peak. It's the total over all the ions that a collision gives, but leaves out excitation followed by autoionisation. Orbitals of like energies are listed together.", "on_G₀W₀'s_levels": "The same sum, on ωB97X-D3(BJ)'s orbitals in that basis, with their binding energies from PySCF's G₀W₀ (density-fitted, by analytic continuation), and with no level moved. Each estimates a band of the photoelectron spectrum, without spin–orbit coupling, though beyond about 20 eV a real band often breaks up into satellites. Levels that DFT puts deeper than 40 eV only keep DFT's energies, and are marked so. A level's make-up is Löwdin's, in the free atoms' orbitals.", "dipole_and_polarisability": "ωB97M-V without its VV10 term, in PySCF, with all electrons in x2c-TZVPPall and diffuse functions. The polarisability is the electronic part alone, from the dipole in small static fields."}, "checks_against_measurements": ["On 13 measured peak cross sections of main-group molecules (etchants, CO2 and halides of Si, Ga, Ge and Sn), BEB on Hartree–Fock's levels is off by a mean of 1.54 Å² (20.6%), and it misses the limits that were set beforehand (20% in values, 50% in their differences, and 85% of those with the right sign). Its mean signed error is -9.8%, and its largest is 3.71 Å². Its differences between related molecules are 38% off, and 10 of the 11 that are clearly not zero have the right sign. On those 13, BEB on G₀W₀'s levels is off by 22.7%, and misses the limits too. On 7 more (alcohols, oxides of nitrogen and C2H2), which are too few to judge, the two are off by 12.5% and 20.6%, or 16.1% and 19.5% with a rough value for SiMe4.", "The rates, and the cross sections away from the peak, aren't checked.", "On 240 measured photoelectron bands up to 20 eV, of 50 small closed-shell molecules with no metal (matched in order), G₀W₀ is off by a mean of 0.24 eV (1.6%) and at most 1.0 eV, which passes the limit of 3% that was set beforehand. On 58 measured first bands of closed shells, many with heavy atoms, G₀W₀ is off by a mean of 0.15 eV (1.3%) and at most 0.5 eV, which passes the limit of 3% that was set beforehand. Radicals' aren't checked.", "On 16 measured polarisabilities (of hydrides, halides, three metallocenes and OsO4), ωB97M-V is off by a mean of 0.31 Å³ (3.6%), which passes the limit of 6% that was set beforehand, as do its trends. It had no case like this one, so this counts as unchecked."], "vertical_ionisation_energy_eV": {"ωB97M-V": 9.74, "PBE0-D3(BJ)": 9.44, "r²SCAN-D4": 9.2, "B2GP-PLYP-D3(BJ)": 9.74, "CCSD(T)": 9.9}, "Hartree–Fock_orbitals_[binding_eV,kinetic_eV,electrons]": [[11.0, 33.2, 4, "moved to the ionisation energy"], [12.7, 48.6, 2], [13.3, 27.2, 4], [13.5, 42.7, 2], [13.6, 26.1, 2], [14.5, 25.7, 4], [15.0, 27.9, 2], [15.2, 32.4, 2], [15.8, 27.2, 2], [16.1, 29.8, 2], [18.3, 43.6, 2], [18.7, 37.4, 2], [19.3, 37.4, 2], [24.2, 33.7, 4], [24.7, 40.9, 2], [25.9, 31.9, 2], [27.1, 40.3, 2], [38.7, 68.1, 2], [205.6, 296.7, 2], [305.2, 435.9, 10], [560.9, 794.4, 2]], "BEB_cross_section_Å²": {"10 eV": 0.0697, "12 eV": 0.636, "15 eV": 2.03, "20 eV": 6.05, "30 eV": 12.2, "50 eV": 17.3, "70 eV": 18.5, "100 eV": 18.1, "200 eV": 14.4, "500 eV": 8.42, "1000 eV": 5.1}, "its_peak": {"eV": 76, "Å²": 18.5}, "BEB_rate_coefficient_for_Maxwellian_electrons_m³_per_s": {"kT = 2 eV": {"value": 3.7e-16, "with_the_methods'_highest_and_lowest_ionisation_energies": [3.4e-16, 4.8e-16]}, "kT = 3 eV": {"value": 3.1e-15, "with_the_methods'_highest_and_lowest_ionisation_energies": [3e-15, 3.7e-15]}, "kT = 5 eV": {"value": 2.2e-14, "with_the_methods'_highest_and_lowest_ionisation_energies": [2.1e-14, 2.4e-14]}, "kT = 10 eV": {"value": 1.2e-13, "with_the_methods'_highest_and_lowest_ionisation_energies": [1.2e-13, 1.3e-13]}}, "on_G₀W₀'s_levels": {"G₀W₀_levels_[binding_eV,kinetic_eV,electrons,make-up]": [[10.2, 34.6, 4, "60% C 2p"], [11.4, 51.3, 2, "52% O 2p, 22% H 1s"], [12.5, 45.7, 2, "37% C 2p, 30% O 2p"], [12.6, 28.0, 4, "57% C 2p, 41% H 1s"], [12.9, 26.7, 2, "59% C 2p, 39% H 1s"], [13.7, 26.1, 4, "57% C 2p, 34% H 1s"], [14.1, 27.4, 2, "53% C 2p, 30% H 1s"], [14.4, 32.6, 2, "55% C 2p, 36% H 1s"], [14.9, 30.9, 2, "56% C 2p, 22% H 1s"], [15.0, 27.7, 2, "59% C 2p, 37% H 1s"], [17.1, 34.8, 2, "46% C 2p, 29% O 2p"], [17.1, 44.8, 2, "40% C 2p, 36% O 2p"], [17.6, 36.4, 2, "38% C 2p, 33% O 2p"], [21.3, 34.4, 4, "48% C 2s, 36% H 1s"], [22.1, 42.1, 2, "36% H 1s, 35% C 2s"], [22.6, 32.6, 2, "46% C 2s, 31% H 1s"], [24.3, 42.0, 2, "46% C 2s, 28% H 1s"], [33.0, 68.3, 2, "60% O 2s"], [185.3, 296.3, 2, "99% B 1s", "DFT's"], [279.3, 435.5, 10, "99% C 1s", "DFT's"], [524.5, 793.8, 2, "100% O 1s", "DFT's"]], "BEB_cross_section_Å²": {"12 eV": 0.494, "15 eV": 2.42, "20 eV": 7.0, "30 eV": 13.7, "50 eV": 19.2, "70 eV": 20.3, "100 eV": 19.7, "200 eV": 15.5, "500 eV": 9.07, "1000 eV": 5.48}, "its_peak": {"eV": 74, "Å²": 20.3}, "BEB_rate_coefficient_for_Maxwellian_electrons_m³_per_s": {"kT = 2 eV": 3.7e-16, "kT = 3 eV": 3.4e-15, "kT = 5 eV": 2.4e-14, "kT = 10 eV": 1.4e-13}, "agreement": "Its first level, at 10.10 eV, is 4% above ωB97M-V's vertical ionisation energy. Its peak is 9% above that on Hartree–Fock's levels, and its rate at kT = 3 eV is 9% above theirs."}, "in_ωB97M-V": {"dipole_moment_D": 3.53, "mean_polarisability_Å³": 13.0}, "atoms_in_ωB97X-D3(BJ)_Å": "B 0.000 0.000 0.000; C -1.050 0.841 -0.874; H -1.965 0.286 -1.142; H -0.558 1.096 -1.830; H -1.349 1.802 -0.422; C 1.265 0.803 0.576; H 2.008 0.879 -0.237; H 1.769 0.280 1.407; H 1.058 1.839 0.893; C 0.335 -1.485 -0.510; H 0.793 -2.117 0.270; H -0.517 -2.034 -0.946; H 1.084 -1.398 -1.316; C -1.267 0.778 2.380; O -0.960 -0.356 1.572; C -2.085 -1.219 1.427; H -1.616 0.437 3.369; H -2.047 1.395 1.904; H -0.349 1.363 2.492; H -2.424 -1.547 2.423; H -2.908 -0.702 0.906; H -1.764 -2.086 0.841", "run_times": ["ωB97X-D3(BJ) relaxations of a neutral species, with its vibrations, and its single points in four functionals and with spin–orbit coupling, and its ions at that structure, its Hartree–Fock orbitals and its dipole in small fields, in PySCF (22 atoms): 602 s on 8 vCPUs (AMD EPYC).", "ωB97X-D3(BJ) single points of a neutral and its cation, with the neutral's Hartree–Fock orbitals and G0W0 levels, in PySCF (22 atoms): 76 s on 8 vCPUs (AMD EPYC)."]}